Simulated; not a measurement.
{"material": "Ti₃SiC₂ on Si(111)", "family": "metallic compounds on silicon and germanium", "design": {"semiconductor": "Si", "face": "(111)", "contact": "Ti3SiC2"}, "name": "Ti₃SiC₂ on Si(111)", "semiconductor": "Si", "semiconductor_face": "(111)", "contact": "Ti3SiC2", "contact_structure": "MAX phase", "contact_space_group": "P6_3/mmc", "spin": "none, so any magnetic order is left out", "terminating_element": null, "segregated_element": null, "method": "Periodic cells of alternating semiconductor and contact, each with two interfaces and its own orientation of the contact, which takes the strain. The learned potential PET-MAD chose each cell's endings and arrangement. Our DFT code then relaxed all but the semiconductor's middle in r²SCAN (PAW, 480 eV). A barrier joins r²SCAN's Fermi level to the bulk's HSE06 band edges through the electrostatic potential in that middle, with spin–orbit coupling in the valence edge. It and the interface energy are means of the cell's two interfaces. The interface energy is against the bulk semiconductor and the strained contact, whose strain energy is the learned potential's, at the chemical potentials given, which are in the middle of any range that is left free, and against the pure element for any added atoms. That with no reservoir has each cell at the potentials that favour it least, of those that the two crystals allow. A relaxation has settled once its forces are under 0.12 eV/Å and the next step promises under 0.03 eV, or once they are under 0.35 eV/Å and two steps have gained under 0.03 eV.", "check_against_measurements": {"summary": "This method failed its comparison with measurements on such contacts. Against published barriers of 12 compound contacts on Si and Ge, half of them sputtered nitrides and most with one reading, it was 0.30 eV off (root mean square). The difference between two contacts was 0.36 eV off, which is worse than the 0.26 eV of predicting none, and had the right sign in only 7 of 18 pairs that differ by 0.2 eV or more. Three of the nitrides, including the worst miss, had an amorphous layer at the interface, which the calculation lacks, but it fails without them too. SiGe and interface energies are unchecked. So these values are this method's, and aren't known to be a real contact's.", "properties": {}}, "notes": ["every interface is clean and at 0 K; the search lets the outer 3 to 4 Å of each crystal mix, which for a reactive metal can take up most or all of the contact, as that may be only 11 Å thick", "the search is short and can miss the lowest arrangement, and the barriers have no image lowering or band bending", "the k-mesh is shifted to leave out the zone's centre, so states at a band's very edge aren't sampled; a negative barrier means that the Fermi level lies in the band, and its size is rough", "VASP supplied the band edges' small steps from the k-mesh to the true extrema, and the spin–orbit shift"], "electron_barrier_eV": 0.49, "hole_barrier_eV": 0.63, "hse06_band_gap_eV": 1.12, "interface_energy_J_per_m2": 0.9, "interface_energy_with_no_reservoir_J_per_m2": 2.2, "values_are": "means over the cells", "cells_without_a_result": 0, "barrier_standard_error_eV": 0.1, "barrier_standard_error_is": "from the 0.14 eV by which such a contact's cells usually scatter", "chemical_potentials_against_the_elements_eV": {"Si": 0.0, "Ti": -0.97, "C": -1.46}, "cells": [{"contact_face": "(0001)", "contact_strains_percent": [-4.2, -4.2], "area_angstrom2": 89.7, "formula": "C72Si142Ti122", "electron_barrier_eV": 0.51, "hole_barrier_eV": 0.61, "interface_energy_J_per_m2": 0.9, "rough_electron_barriers_at_the_semiconductors_upper_and_lower_faces_from_the_field_in_its_middle_eV": [0.6, 0.42], "depth_of_the_deepest_atom_whose_bonding_differs_from_the_bulks_angstrom": 3.9, "k_mesh": [4, 4, 1], "largest_force_eV_per_angstrom": 0.075, "relaxation_settled": true, "thickest_mixed_layer_angstrom": 0.7, "contact_atoms": 230, "contact_atoms_over_3.6_angstrom_from_the_semiconductors": 186, "structure_from_the_learned_potential": {"lattice_angstrom": [[-1.923, 9.993, 0.0], [-7.693, -6.662, 0.0], [-3.229, -5.189, 52.5]], "species": ["Ti", "Ti", "Ti", "Ti", "Ti", "Ti", "Ti", "Ti", "Ti", "Ti", "Ti", "Ti", "C", "C", "C", "C", "C", "C", "C", "C", "C", "C", "C", "C", "Ti", "Ti", "Ti", "Ti", "Ti", "Ti", "Ti", "Ti", "Ti", "Ti", "Ti", "Ti", "Si", "Si", "Si", "Si", "Si", "Si", "Si", "Si", "Si", "Si", "Si", "Ti", "Si", "Si", "Si", "Si", "Si", "Si", "Si", "Si", "Si", "Si", "Si", "Si", "Si", "Si", "Si", "Si", "Si", "Si", "Si", "Si", "Si", "Si", "Si", "Si", "Si", "Si", "Si", "Si", "Si", "Si", "Si", "Si", "Si", "Si", "Si", "Si", "Si", "Si", "Si", "Si", "Si", "Si", "Si", "Si", "Si", "Si", "Si", "Si", "Si", "Si", "Si", "Si", "Si", "Si", "Si", "Si", "Si", "Si", "Si", "Si", "Si", "Si", "Si", "Si", "Si", "Si", "Si", "Si", "Si", "Si", "Si", "Si", "Si", "Si", "Si", "Si", "Si", "Si", "Si", "Si", "Si", "Si", "Si", "Si", "Ti", "Si", "Si", "Si", "Si", "Si", "Si", "Si", "Si", "Si", "Si", "Si", "Ti", "Ti", "Ti", "Ti", "Ti", "Ti", "Ti", "Ti", "Ti", "Ti", "Ti", "Ti", "C", "C", "C", "C", "C", "C", "C", "C", "C", "C", "C", "C", "Ti", "Ti", "Ti", "Ti", "Ti", "Ti", "Ti", "Ti", "Ti", "Ti", "Ti", "Ti", "Si", "Si", "Si", "Si", "Si", "Si", "Si", "Si", "Si", "Si", "Si", "Si", "Ti", "Ti", "Ti", "Ti", "Ti", "Ti", "Ti", "Ti", "Ti", "Ti", "Ti", "Ti", "C", "C", "C", "C", "C", "C", "C", "C", "C", "C", "C", "C", "Ti", "Ti", "Ti", "Ti", "Ti", "Ti", "Ti", "Ti", "Ti", "Ti", "Ti", "Ti", "C", "C", "C", "C", "C", "C", "C", "C", "C", "C", "C", "C", "Ti", "Ti", "Ti", "Ti", "Ti", "Ti", "Ti", "Ti", "Ti", "Ti", "Ti", "Ti", "Si", "Si", "Si", "Si", "Si", "Si", "Si", "Si", "Si", "Si", "Si", "Si", "Ti", "Ti", "Ti", "Ti", "Ti", "Ti", "Ti", "Ti", "Ti", "Ti", "Ti", "Ti", "C", "C", "C", "C", "C", "C", "C", "C", "C", "C", "C", "C", "Ti", "Ti", "Ti", "Ti", "Ti", "Ti", "Ti", "Ti", "Ti", "Ti", "Ti", "Ti", "C", "C", "C", "C", "C", "C", "C", "C", "C", "C", "C", "C", "Ti", "Ti", "Ti", "Ti", "Ti", "Ti", "Ti", "Ti", "Ti", "Ti", "Ti", "Ti", "Si", "Si", "Si", "Si", "Si", "Si", "Si", "Si", "Si", "Si", "Si", "Si"], "cartesian_positions_angstrom": [[-7.688, 4.425, -15.197], [-8.668, 1.63, -15.139], [-5.732, 2.194, -15.138], [-4.777, 4.985, -15.115], [-7.709, -3.331, -15.103], [-4.8, -2.77, -15.099], [-0.988, 0.524, -15.092], [-6.718, -0.587, -15.09], [-1.921, 5.529, -15.07], [-3.849, 7.766, -15.055], [-2.872, 2.755, -15.052], [-3.829, -0.028, -15.05], [-7.363, 2.757, -14.002], [-6.398, 5.518, -13.968], [-7.374, -5.022, -13.962], [-8.326, -0.039, -13.89], [-5.425, 0.526, -13.887], [-3.513, 6.099, -13.869], [-4.475, 3.331, -13.879], [-6.416, -2.247, -13.877], [-2.562, 8.871, -13.87], [-1.605, 3.882, -13.848], [-3.527, -1.673, -13.827], [-2.566, 1.07, -13.827], [-7.041, 1.108, -12.807], [-6.075, -3.949, -12.794], [-8.929, 3.321, -12.768], [-6.103, 3.842, -12.747], [-5.157, 6.635, -12.725], [-1.27, 2.192, -12.711], [-2.191, 7.227, -12.661], [-4.179, 1.674, -12.67], [-3.228, 4.488, -12.605], [-5.16, -1.161, -12.606], [-8.0, -1.71, -12.587], [-2.236, -0.579, -12.565], [-8.323, 1.86, -10.698], [-7.48, -3.892, -10.685], [-5.796, 2.285, -10.655], [-5.194, 4.986, -10.664], [-5.002, -3.1, -10.624], [-0.617, 0.401, -10.616], [-6.735, -0.246, -10.596], [-1.659, 5.824, -10.566], [-3.773, 7.05, -10.56], [-4.233, 0.178, -10.528], [-2.105, 3.462, -10.503], [-7.632, 4.308, -10.077], [-7.666, -0.087, -8.376], [-5.679, -3.287, -8.338], [-5.742, 3.222, -8.355], [-0.08, 0.014, -8.324], [-3.818, 6.726, -8.234], [-3.867, 0.013, -8.223], [-1.966, 3.334, -8.188], [-7.677, 4.43, -7.511], [-1.858, 7.78, -7.498], [-3.895, 4.468, -7.49], [-7.671, -2.27, -7.488], [-3.809, -2.196, -7.429], [-1.953, 1.124, -7.436], [-5.808, 1.061, -7.416], [-7.693, -2.221, -5.104], [-1.923, 7.773, -5.104], [-5.77, 1.11, -5.104], [-7.693, 4.442, -5.104], [-1.923, 1.11, -5.104], [-3.846, 4.442, -5.104], [-3.846, -2.221, -5.104], [-5.77, -1.11, -4.318], [-7.693, 2.221, -4.318], [-3.846, 2.221, -4.318], [-5.77, 5.552, -4.318], [-7.693, -4.442, -4.318], [-1.923, 5.552, -4.318], [-1.923, -1.11, -4.318], [-5.77, -1.11, -1.963], [-7.693, 2.221, -1.963], [-3.846, 2.221, -1.963], [-5.77, 5.552, -1.963], [-7.693, -4.442, -1.963], [-1.923, 5.552, -1.963], [-1.923, -1.11, -1.963], [-3.846, 0.0, -1.178], [-5.77, 3.331, -1.178], [-1.923, 3.331, -1.178], [-3.846, 6.662, -1.178], [-5.77, -3.331, -1.178], [-7.693, 0.0, -1.178], [-1.923, 9.993, -1.178], [-3.846, 0.0, 1.178], [-5.77, 3.331, 1.178], [-1.923, 3.331, 1.178], [-3.846, 6.662, 1.178], [-5.77, -3.331, 1.178], [-7.693, 0.0, 1.178], [-1.923, 9.993, 1.178], [-1.923, 1.11, 1.963], [-3.846, 4.442, 1.963], [-7.693, -2.221, 1.963], [-1.923, 7.773, 1.963], [-3.846, -2.221, 1.963], [-5.77, 1.11, 1.963], [-7.693, 4.442, 1.963], [-1.923, 1.11, 4.318], [-3.846, 4.442, 4.318], [-7.693, -2.221, 4.318], [-1.923, 7.773, 4.318], [-3.846, -2.221, 4.318], [-5.77, 1.11, 4.318], [-7.693, 4.442, 4.318], [-7.693, -4.442, 5.104], [-1.923, 5.552, 5.104], [-5.77, -1.11, 5.104], [-7.693, 2.221, 5.104], [-1.923, -1.11, 5.104], [-3.846, 2.221, 5.104], [-5.77, 5.552, 5.104], [-1.901, 5.545, 7.425], [-5.749, -1.09, 7.426], [-7.667, -4.518, 7.455], [-7.714, 2.236, 7.444], [-3.832, 2.25, 7.484], [-5.759, 5.529, 7.496], [-1.953, -1.119, 7.53], [-7.677, 0.011, 8.188], [-1.846, 3.34, 8.195], [-5.798, -3.298, 8.253], [-3.788, 6.616, 8.353], [-3.896, 0.047, 8.354], [-5.788, 3.286, 8.391], [-9.598, 3.272, 8.442], [-5.708, 5.55, 10.075], [-7.37, 0.355, 10.481], [-1.781, 3.584, 10.52], [-4.795, 0.302, 10.559], [-2.776, 8.923, 10.599], [-6.892, 2.838, 10.582], [-6.973, -5.512, 10.606], [-5.99, -3.156, 10.597], [-3.223, 5.798, 10.609], [-3.292, -1.909, 10.647], [-4.282, 3.319, 10.674], [-2.172, 0.994, 10.705], [-8.367, 1.514, 12.596], [-6.376, -0.792, 12.591], [-7.46, -3.59, 12.617], [-1.634, 5.341, 12.605], [-5.445, 2.011, 12.652], [-3.572, 7.542, 12.674], [-7.376, 4.262, 12.697], [-2.623, 2.557, 12.733], [-3.503, -0.225, 12.713], [-4.493, -3.006, 12.73], [-4.519, 4.809, 12.755], [-0.666, 0.353, 12.762], [-7.708, -1.884, 13.783], [-6.75, 0.895, 13.802], [-1.934, 7.016, 13.816], [-8.656, 3.127, 13.888], [-4.818, -1.328, 13.88], [-2.901, 4.246, 13.898], [-5.813, -4.094, 13.894], [-5.787, 3.668, 13.905], [-3.875, 1.448, 13.914], [-0.998, 2.012, 13.928], [-1.939, -0.781, 13.936], [-4.827, 6.46, 13.943], [-8.022, -0.216, 14.998], [-6.132, -2.423, 15.056], [-1.289, 3.7, 15.075], [-7.068, 2.543, 15.076], [-5.171, 0.337, 15.073], [-2.241, 8.658, 15.092], [-3.196, 5.91, 15.095], [-7.071, -5.201, 15.114], [-4.188, 3.125, 15.123], [-6.12, 5.341, 15.124], [-2.269, 0.9, 15.143], [-3.229, -1.876, 15.138], [-3.5, 7.556, 17.168], [-2.56, 2.61, 17.169], [-3.605, -0.2, 17.171], [-4.571, -2.975, 17.167], [-7.396, 4.193, 17.166], [-4.484, 4.803, 17.168], [-5.496, 1.98, 17.162], [-6.478, -0.764, 17.15], [-7.392, -3.499, 17.161], [-0.633, 0.317, 17.171], [-8.329, 1.397, 17.152], [-1.568, 5.375, 17.154], [-3.216, 5.899, 19.235], [-2.262, 0.903, 19.219], [-3.225, -1.875, 19.22], [-6.11, 5.343, 19.224], [-7.072, 2.561, 19.239], [-4.186, 3.122, 19.225], [-5.156, 0.344, 19.242], [-6.114, -2.424, 19.245], [-7.069, -5.203, 19.228], [-2.254, 8.67, 19.237], [-8.029, -0.21, 19.257], [-1.297, 3.685, 19.24], [-1.941, 7.006, 20.398], [-0.98, 2.009, 20.381], [-1.941, -0.766, 20.377], [-4.826, 6.451, 20.379], [-5.788, 3.675, 20.382], [-2.904, 4.23, 20.387], [-3.864, 1.454, 20.381], [-4.824, -1.322, 20.389], [-5.787, -4.098, 20.386], [-8.672, 3.122, 20.388], [-6.749, 0.9, 20.402], [-7.711, -1.877, 20.403], [-3.547, 7.565, 21.7], [-2.583, 2.566, 21.699], [-3.543, -0.209, 21.698], [-4.504, -2.986, 21.7], [-7.39, 4.233, 21.701], [-4.507, 4.788, 21.698], [-5.465, 2.013, 21.703], [-6.427, -0.765, 21.712], [-7.391, -3.543, 21.705], [-0.661, 0.346, 21.698], [-8.353, 1.458, 21.71], [-1.623, 5.342, 21.71], [-3.224, 5.897, 23.02], [-2.261, 0.9, 23.018], [-3.223, -1.876, 23.018], [-6.107, 5.341, 23.018], [-7.068, 2.566, 23.022], [-4.183, 3.121, 23.018], [-5.144, 0.345, 23.022], [-6.107, -2.433, 23.022], [-7.069, -5.208, 23.02], [-2.262, 8.673, 23.02], [-8.03, -0.21, 23.025], [-1.299, 3.675, 23.021], [-1.941, 7.009, 24.172], [-0.978, 2.011, 24.17], [-1.94, -0.764, 24.169], [-4.825, 6.454, 24.169], [-5.785, 3.678, 24.17], [-2.902, 4.233, 24.17], [-3.862, 1.458, 24.17], [-4.824, -1.319, 24.172], [-5.786, -4.096, 24.171], [-8.671, 3.122, 24.172], [-6.747, 0.902, 24.174], [-7.71, -1.875, 24.174], [-3.546, 7.563, 26.248], [-2.584, 2.57, 26.247], [-3.542, -0.207, 26.247], [-4.501, -2.987, 26.247], [-7.388, 4.231, 26.247], [-4.504, 4.789, 26.248], [-5.464, 2.014, 26.247], [-6.428, -0.766, 26.248], [-7.391, -3.542, 26.247], [-0.662, 0.346, 26.247], [-8.355, 1.455, 26.248], [-1.625, 5.342, 26.248], [-1.945, 7.005, 28.322], [-0.983, 2.01, 28.32], [-1.944, -0.767, 28.32], [-4.827, 6.45, 28.322], [-5.789, 3.675, 28.32], [-2.905, 4.231, 28.324], [-3.866, 1.455, 28.32], [-4.827, -1.322, 28.318], [-5.789, -4.098, 28.318], [-8.675, 3.119, 28.318], [-6.752, 0.898, 28.318], [-7.714, -1.878, 28.32], [-3.225, 5.894, 29.477], [-2.264, 0.899, 29.471], [-3.224, -1.879, 29.472], [-6.108, 5.338, 29.472], [-7.072, 2.562, 29.469], [-4.187, 3.119, 29.474], [-5.149, 0.342, 29.469], [-6.11, -2.434, 29.469], [-7.072, -5.21, 29.468], [-2.265, 8.669, 29.472], [-8.035, -0.214, 29.472], [-1.303, 3.674, 29.474], [-3.545, 7.558, 30.795], [-2.585, 2.567, 30.794], [-3.546, -0.211, 30.786], [-4.505, -2.988, 30.786], [-7.391, 4.229, 30.781], [-4.504, 4.786, 30.797], [-5.468, 2.01, 30.786], [-6.432, -0.767, 30.784], [-7.394, -3.542, 30.784], [-0.662, 0.343, 30.784], [-8.356, 1.451, 30.787], [-1.625, 5.34, 30.798], [-1.944, 7.003, 32.118], [-0.981, 2.008, 32.102], [-1.943, -0.769, 32.103], [-4.826, 6.449, 32.116], [-5.788, 3.674, 32.103], [-2.905, 4.23, 32.126], [-3.866, 1.453, 32.105], [-4.828, -1.322, 32.097], [-5.791, -4.099, 32.093], [-8.675, 3.119, 32.094], [-6.75, 0.898, 32.098], [-7.714, -1.878, 32.105], [-3.226, 5.898, 33.293], [-2.261, 0.895, 33.253], [-3.231, -1.874, 33.258], [-6.12, 5.34, 33.253], [-7.073, 2.567, 33.245], [-4.191, 3.114, 33.27], [-5.149, 0.343, 33.251], [-6.108, -2.433, 33.245], [-7.068, -5.209, 33.245], [-2.26, 8.678, 33.257], [-8.024, -0.207, 33.261], [-1.293, 3.669, 33.268], [-3.562, 7.643, 35.325], [-2.57, 2.517, 35.328], [-3.562, -0.198, 35.335], [-4.547, -2.986, 35.338], [-7.417, 4.214, 35.339], [-4.592, 4.76, 35.323], [-5.522, 1.982, 35.336], [-6.396, -0.793, 35.337], [-7.33, -3.568, 35.338], [-0.638, 0.368, 35.337], [-8.33, 1.495, 35.336], [-1.549, 5.337, 35.32]]}, "structure_relaxed_in_r2scan": {"lattice_angstrom": [[-1.923, 9.993, 0.0], [-7.693, -6.662, 0.0], [-3.116, -5.253, 52.466]], "species": ["Ti", "Ti", "Ti", "Ti", "Ti", "Ti", "Ti", "Ti", "Ti", "Ti", "Ti", "Ti", "C", "C", "C", "C", "C", "C", "C", "C", "C", "C", "C", "C", "Ti", "Ti", "Ti", "Ti", "Ti", "Ti", "Ti", "Ti", "Ti", "Ti", "Ti", "Ti", "Si", "Si", "Si", "Si", "Si", "Si", "Si", "Si", "Si", "Si", "Si", "Ti", "Si", "Si", "Si", "Si", "Si", "Si", "Si", "Si", "Si", "Si", "Si", "Si", "Si", "Si", "Si", "Si", "Si", "Si", "Si", "Si", "Si", "Si", "Si", "Si", "Si", "Si", "Si", "Si", "Si", "Si", "Si", "Si", "Si", "Si", "Si", "Si", "Si", "Si", "Si", "Si", "Si", "Si", "Si", "Si", "Si", "Si", "Si", "Si", "Si", "Si", "Si", "Si", "Si", "Si", "Si", "Si", "Si", "Si", "Si", "Si", "Si", "Si", "Si", "Si", "Si", "Si", "Si", "Si", "Si", "Si", "Si", "Si", "Si", "Si", "Si", "Si", "Si", "Si", "Si", "Si", "Si", "Si", "Si", "Si", "Ti", "Si", "Si", "Si", "Si", "Si", "Si", "Si", "Si", "Si", "Si", "Si", "Ti", "Ti", "Ti", "Ti", "Ti", "Ti", "Ti", "Ti", "Ti", "Ti", "Ti", "Ti", "C", "C", "C", "C", "C", "C", "C", "C", "C", "C", "C", "C", "Ti", "Ti", "Ti", "Ti", "Ti", "Ti", "Ti", "Ti", "Ti", "Ti", "Ti", "Ti", "Si", "Si", "Si", "Si", "Si", "Si", "Si", "Si", "Si", "Si", "Si", "Si", "Ti", "Ti", "Ti", "Ti", "Ti", "Ti", "Ti", "Ti", "Ti", "Ti", "Ti", "Ti", "C", "C", "C", "C", "C", "C", "C", "C", "C", "C", "C", "C", "Ti", "Ti", "Ti", "Ti", "Ti", "Ti", "Ti", "Ti", "Ti", "Ti", "Ti", "Ti", "C", "C", "C", "C", "C", "C", "C", "C", "C", "C", "C", "C", "Ti", "Ti", "Ti", "Ti", "Ti", "Ti", "Ti", "Ti", "Ti", "Ti", "Ti", "Ti", "Si", "Si", "Si", "Si", "Si", "Si", "Si", "Si", "Si", "Si", "Si", "Si", "Ti", "Ti", "Ti", "Ti", "Ti", "Ti", "Ti", "Ti", "Ti", "Ti", "Ti", "Ti", "C", "C", "C", "C", "C", "C", "C", "C", "C", "C", "C", "C", "Ti", "Ti", "Ti", "Ti", "Ti", "Ti", "Ti", "Ti", "Ti", "Ti", "Ti", "Ti", "C", "C", "C", "C", "C", "C", "C", "C", "C", "C", "C", "C", "Ti", "Ti", "Ti", "Ti", "Ti", "Ti", "Ti", "Ti", "Ti", "Ti", "Ti", "Ti", "Si", "Si", "Si", "Si", "Si", "Si", "Si", "Si", "Si", "Si", "Si", "Si"], "cartesian_positions_angstrom": [[-7.732, 4.435, -15.176], [-8.707, 1.643, -15.134], [-5.783, 2.197, -15.12], [-4.824, 4.989, -15.121], [-7.749, -3.318, -15.129], [-4.844, -2.751, -15.118], [-1.033, 0.539, -15.117], [-6.761, -0.558, -15.084], [-1.966, 5.546, -15.084], [-3.892, 7.778, -15.078], [-2.933, 2.76, -15.073], [-3.888, -0.006, -15.048], [-7.411, 2.764, -13.979], [-6.446, 5.552, -13.97], [-7.423, -4.999, -13.979], [-8.37, -0.016, -13.884], [-5.469, 0.55, -13.846], [-3.563, 6.116, -13.873], [-4.522, 3.33, -13.874], [-6.461, -2.222, -13.886], [-2.606, 8.876, -13.882], [-1.659, 3.879, -13.876], [-3.582, -1.653, -13.843], [-2.616, 1.085, -13.84], [-7.075, 1.13, -12.754], [-6.128, -3.919, -12.798], [-8.991, 3.349, -12.79], [-6.16, 3.888, -12.781], [-5.207, 6.666, -12.732], [-1.315, 2.186, -12.734], [-2.246, 7.228, -12.67], [-4.209, 1.684, -12.607], [-3.277, 4.474, -12.649], [-5.214, -1.127, -12.599], [-8.071, -1.715, -12.659], [-2.266, -0.579, -12.594], [-8.254, 2.045, -10.719], [-7.576, -3.91, -10.725], [-5.774, 2.555, -10.635], [-5.31, 5.13, -10.692], [-5.111, -2.964, -10.644], [-0.695, 0.358, -10.632], [-7.228, -0.315, -10.581], [-1.936, 5.623, -10.648], [-3.842, 7.245, -10.577], [-3.92, -0.017, -10.575], [-2.322, 3.216, -10.55], [-7.697, 4.423, -10.022], [-7.649, -0.034, -8.278], [-5.726, -3.272, -8.332], [-5.728, 3.265, -8.328], [-0.079, 0.001, -8.335], [-3.841, 6.726, -8.275], [-3.851, 0.0, -8.237], [-1.976, 3.322, -8.235], [-7.683, 4.436, -7.488], [-1.888, 7.784, -7.489], [-3.879, 4.478, -7.481], [-7.693, -2.252, -7.483], [-3.835, -2.209, -7.427], [-1.941, 1.116, -7.432], [-5.766, 1.092, -7.427], [-7.693, -2.221, -5.104], [-1.923, 7.773, -5.104], [-5.77, 1.11, -5.104], [-7.693, 4.442, -5.104], [-1.923, 1.11, -5.104], [-3.846, 4.442, -5.104], [-3.846, -2.221, -5.104], [-5.77, -1.11, -4.318], [-7.693, 2.221, -4.318], [-3.846, 2.221, -4.318], [-5.77, 5.552, -4.318], [-7.693, -4.442, -4.318], [-1.923, 5.552, -4.318], [-1.923, -1.11, -4.318], [-5.77, -1.11, -1.963], [-7.693, 2.221, -1.963], [-3.846, 2.221, -1.963], [-5.77, 5.552, -1.963], [-7.693, -4.442, -1.963], [-1.923, 5.552, -1.963], [-1.923, -1.11, -1.963], [-3.846, 0.0, -1.178], [-5.77, 3.331, -1.178], [-1.923, 3.331, -1.178], [-3.846, 6.662, -1.178], [-5.77, -3.331, -1.178], [-7.693, 0.0, -1.178], [-1.923, 9.993, -1.178], [-3.846, 0.0, 1.178], [-5.77, 3.331, 1.178], [-1.923, 3.331, 1.178], [-3.846, 6.662, 1.178], [-5.77, -3.331, 1.178], [-7.693, 0.0, 1.178], [-1.923, 9.993, 1.178], [-1.923, 1.11, 1.963], [-3.846, 4.442, 1.963], [-7.693, -2.221, 1.963], [-1.923, 7.773, 1.963], [-3.846, -2.221, 1.963], [-5.77, 1.11, 1.963], [-7.693, 4.442, 1.963], [-1.923, 1.11, 4.318], [-3.846, 4.442, 4.318], [-7.693, -2.221, 4.318], [-1.923, 7.773, 4.318], [-3.846, -2.221, 4.318], [-5.77, 1.11, 4.318], [-7.693, 4.442, 4.318], [-7.693, -4.442, 5.104], [-1.923, 5.552, 5.104], [-5.77, -1.11, 5.104], [-7.693, 2.221, 5.104], [-1.923, -1.11, 5.104], [-3.846, 2.221, 5.104], [-5.77, 5.552, 5.104], [-1.911, 5.556, 7.445], [-5.735, -1.086, 7.426], [-7.642, -4.491, 7.444], [-7.712, 2.253, 7.431], [-3.824, 2.255, 7.472], [-5.738, 5.529, 7.494], [-1.904, -1.095, 7.546], [-7.662, 0.023, 8.168], [-1.838, 3.342, 8.21], [-5.773, -3.29, 8.271], [-3.782, 6.645, 8.399], [-3.875, 0.052, 8.316], [-5.78, 3.266, 8.35], [-9.583, 3.33, 8.444], [-5.672, 5.489, 10.105], [-7.265, 0.312, 10.464], [-1.698, 3.528, 10.539], [-4.638, 0.299, 10.56], [-2.714, 8.72, 10.628], [-6.803, 2.805, 10.59], [-6.989, -5.66, 10.624], [-5.942, -3.211, 10.634], [-3.166, 5.926, 10.653], [-3.27, -1.996, 10.699], [-4.209, 3.289, 10.677], [-1.938, 0.966, 10.703], [-8.299, 1.456, 12.619], [-6.315, -0.836, 12.605], [-7.386, -3.657, 12.647], [-1.577, 5.279, 12.616], [-5.38, 1.966, 12.665], [-3.52, 7.488, 12.752], [-7.311, 4.198, 12.697], [-2.554, 2.491, 12.739], [-3.438, -0.282, 12.739], [-4.44, -3.066, 12.759], [-4.467, 4.758, 12.751], [-0.597, 0.274, 12.797], [-7.644, -1.939, 13.781], [-6.686, 0.832, 13.808], [-1.859, 6.952, 13.84], [-8.586, 3.06, 13.911], [-4.764, -1.384, 13.895], [-2.835, 4.191, 13.888], [-5.755, -4.156, 13.903], [-5.72, 3.613, 13.911], [-3.808, 1.392, 13.92], [-0.935, 1.95, 13.936], [-1.875, -0.836, 13.968], [-4.776, 6.392, 13.964], [-7.956, -0.278, 15.025], [-6.077, -2.485, 15.073], [-1.226, 3.638, 15.082], [-6.997, 2.48, 15.087], [-5.106, 0.287, 15.079], [-2.172, 8.591, 15.116], [-3.134, 5.841, 15.11], [-7.002, -5.269, 15.125], [-4.12, 3.072, 15.12], [-6.065, 5.275, 15.136], [-2.204, 0.844, 15.15], [-3.173, -1.932, 15.148], [-3.46, 7.502, 17.182], [-2.498, 2.545, 17.177], [-3.52, -0.258, 17.179], [-4.49, -3.049, 17.179], [-7.329, 4.141, 17.179], [-4.426, 4.734, 17.176], [-5.411, 1.95, 17.173], [-6.386, -0.813, 17.159], [-7.322, -3.583, 17.172], [-0.583, 0.274, 17.183], [-8.261, 1.354, 17.168], [-1.53, 5.298, 17.163], [-3.155, 5.84, 19.245], [-2.199, 0.845, 19.237], [-3.161, -1.932, 19.235], [-6.046, 5.284, 19.24], [-7.005, 2.505, 19.25], [-4.12, 3.067, 19.244], [-5.088, 0.288, 19.25], [-6.049, -2.483, 19.25], [-7.006, -5.261, 19.243], [-2.193, 8.614, 19.245], [-7.965, -0.267, 19.254], [-1.234, 3.626, 19.249], [-1.877, 6.952, 20.403], [-0.916, 1.956, 20.396], [-1.878, -0.82, 20.392], [-4.763, 6.398, 20.393], [-5.724, 3.62, 20.397], [-2.838, 4.177, 20.401], [-3.801, 1.4, 20.396], [-4.763, -1.375, 20.4], [-5.724, -4.151, 20.398], [-8.608, 3.066, 20.4], [-6.686, 0.844, 20.407], [-7.647, -1.93, 20.407], [-3.482, 7.509, 21.697], [-2.519, 2.51, 21.698], [-3.48, -0.265, 21.697], [-4.442, -3.041, 21.697], [-7.327, 4.178, 21.698], [-4.443, 4.733, 21.697], [-5.403, 1.957, 21.7], [-6.364, -0.82, 21.704], [-7.328, -3.597, 21.7], [-0.596, 0.291, 21.696], [-8.29, 1.401, 21.702], [-1.558, 5.287, 21.703], [-3.162, 5.844, 23.003], [-2.2, 0.847, 23.002], [-3.161, -1.929, 23.001], [-6.046, 5.288, 23.003], [-7.007, 2.513, 23.006], [-4.122, 3.068, 23.004], [-5.084, 0.291, 23.003], [-6.046, -2.485, 23.005], [-7.008, -5.261, 23.003], [-2.201, 8.62, 23.003], [-7.97, -0.263, 23.006], [-1.238, 3.622, 23.005], [-1.881, 6.955, 24.155], [-0.918, 1.956, 24.154], [-1.881, -0.818, 24.153], [-4.765, 6.4, 24.153], [-5.726, 3.624, 24.153], [-2.842, 4.179, 24.153], [-3.803, 1.402, 24.153], [-4.764, -1.374, 24.154], [-5.726, -4.149, 24.154], [-8.612, 3.068, 24.153], [-6.686, 0.847, 24.155], [-7.65, -1.929, 24.155], [-3.486, 7.511, 26.23], [-2.524, 2.514, 26.23], [-3.485, -0.261, 26.23], [-4.443, -3.039, 26.231], [-7.332, 4.178, 26.23], [-4.444, 4.739, 26.231], [-5.404, 1.958, 26.23], [-6.366, -0.816, 26.231], [-7.329, -3.592, 26.23], [-0.599, 0.293, 26.23], [-8.295, 1.404, 26.23], [-1.563, 5.29, 26.231], [-1.88, 6.955, 28.309], [-0.918, 1.959, 28.307], [-1.878, -0.817, 28.309], [-4.762, 6.401, 28.309], [-5.725, 3.626, 28.309], [-2.84, 4.181, 28.309], [-3.802, 1.404, 28.308], [-4.762, -1.372, 28.308], [-5.726, -4.147, 28.307], [-8.61, 3.069, 28.308], [-6.686, 0.849, 28.307], [-7.648, -1.926, 28.308], [-3.16, 5.846, 29.461], [-2.199, 0.85, 29.457], [-3.159, -1.926, 29.459], [-6.044, 5.291, 29.457], [-7.007, 2.514, 29.457], [-4.122, 3.071, 29.458], [-5.083, 0.294, 29.456], [-6.045, -2.482, 29.456], [-7.007, -5.258, 29.456], [-2.2, 8.621, 29.458], [-7.969, -0.261, 29.458], [-1.238, 3.626, 29.458], [-3.479, 7.51, 30.766], [-2.52, 2.516, 30.762], [-3.48, -0.261, 30.762], [-4.44, -3.037, 30.762], [-7.326, 4.18, 30.76], [-4.441, 4.737, 30.766], [-5.403, 1.96, 30.762], [-6.365, -0.816, 30.76], [-7.328, -3.592, 30.758], [-0.596, 0.293, 30.76], [-8.288, 1.403, 30.762], [-1.558, 5.291, 30.766], [-1.876, 6.956, 32.069], [-0.915, 1.96, 32.057], [-1.876, -0.817, 32.062], [-4.762, 6.402, 32.069], [-5.723, 3.626, 32.061], [-2.838, 4.18, 32.069], [-3.8, 1.404, 32.061], [-4.762, -1.372, 32.061], [-5.724, -4.148, 32.056], [-8.608, 3.07, 32.057], [-6.685, 0.85, 32.059], [-7.647, -1.927, 32.061], [-3.158, 5.845, 33.229], [-2.196, 0.85, 33.211], [-3.162, -1.924, 33.218], [-6.049, 5.29, 33.216], [-7.007, 2.517, 33.212], [-4.124, 3.066, 33.219], [-5.083, 0.295, 33.21], [-6.046, -2.484, 33.207], [-7.006, -5.258, 33.206], [-2.196, 8.627, 33.218], [-7.962, -0.26, 33.218], [-1.232, 3.62, 33.216], [-3.487, 7.541, 35.278], [-2.507, 2.503, 35.291], [-3.476, -0.22, 35.293], [-4.458, -3.033, 35.29], [-7.349, 4.172, 35.294], [-4.474, 4.71, 35.275], [-5.436, 1.942, 35.294], [-6.34, -0.842, 35.294], [-7.302, -3.614, 35.294], [-0.585, 0.323, 35.293], [-8.268, 1.42, 35.292], [-1.514, 5.279, 35.279]]}}, {"contact_face": "(0001)", "contact_strains_percent": [-5.2, -5.2], "area_angstrom2": 51.3, "formula": "C42Si81Ti72", "electron_barrier_eV": 0.46, "hole_barrier_eV": 0.65, "interface_energy_J_per_m2": 0.91, "depth_of_the_deepest_atom_whose_bonding_differs_from_the_bulks_angstrom": 3.9, "k_mesh": [4, 4, 1], "largest_force_eV_per_angstrom": 0.108, "relaxation_settled": true, "thickest_mixed_layer_angstrom": 0.6, "contact_atoms": 135, "contact_atoms_over_3.6_angstrom_from_the_semiconductors": 114, "structure_from_the_learned_potential": {"lattice_angstrom": [[7.693, 0.0, 0.0], [-3.846, 6.662, 0.0], [-0.835, 0.153, 52.52]], "species": ["Ti", "Ti", "Ti", "Ti", "Ti", "Ti", "Ti", "C", "C", "C", "C", "C", "C", "C", "Ti", "Ti", "Ti", "Ti", "Ti", "Ti", "Ti", "Si", "Si", "Si", "Si", "Si", "Si", "Ti", "Si", "Si", "Si", "Si", "Si", "Si", "Si", "Si", "Si", "Si", "Si", "Si", "Si", "Si", "Si", "Si", "Si", "Si", "Si", "Si", "Si", "Si", "Si", "Si", "Si", "Si", "Si", "Si", "Si", "Si", "Si", "Si", "Si", "Si", "Si", "Si", "Si", "Si", "Si", "Si", "Si", "Si", "Si", "Si", "Si", "Si", "Si", "Si", "Ti", "Si", "Si", "Si", "Si", "Si", "Si", "Ti", "Ti", "Ti", "Ti", "Ti", "Ti", "Ti", "C", "C", "C", "C", "C", "C", "C", "Ti", "Ti", "Ti", "Ti", "Ti", "Ti", "Ti", "Si", "Si", "Si", "Si", "Si", "Si", "Si", "Ti", "Ti", "Ti", "Ti", "Ti", "Ti", "Ti", "C", "C", "C", "C", "C", "C", "C", "Ti", "Ti", "Ti", "Ti", "Ti", "Ti", "Ti", "C", "C", "C", "C", "C", "C", "C", "Ti", "Ti", "Ti", "Ti", "Ti", "Ti", "Ti", "Si", "Si", "Si", "Si", "Si", "Si", "Si", "Ti", "Ti", "Ti", "Ti", "Ti", "Ti", "Ti", "C", "C", "C", "C", "C", "C", "C", "Ti", "Ti", "Ti", "Ti", "Ti", "Ti", "Ti", "C", "C", "C", "C", "C", "C", "C", "Ti", "Ti", "Ti", "Ti", "Ti", "Ti", "Ti", "Si", "Si", "Si", "Si", "Si", "Si", "Si"], "cartesian_positions_angstrom": [[3.852, 4.442, -15.056], [3.301, 1.58, -15.044], [1.649, 6.35, -15.043], [-1.086, 5.396, -15.043], [6.059, 2.539, -15.034], [0.55, 0.643, -15.034], [1.1, 3.483, -15.034], [3.289, 6.038, -13.836], [-2.176, 4.131, -13.837], [2.751, 3.155, -13.837], [4.947, 1.273, -13.818], [2.202, 0.312, -13.819], [0.561, 5.077, -13.817], [0.006, 2.221, -13.788], [2.218, 4.745, -12.652], [4.409, 2.875, -12.653], [-2.76, 5.707, -12.654], [0.007, 6.664, -12.59], [6.57, 0.974, -12.572], [-0.51, 3.824, -12.572], [1.653, 1.869, -12.572], [1.803, 6.165, -10.531], [-1.325, 5.36, -10.531], [3.388, 1.807, -10.532], [1.364, 3.477, -10.528], [0.412, 0.423, -10.531], [5.935, 2.769, -10.528], [3.857, 4.441, -10.004], [0.01, 6.666, -8.668], [1.835, 3.336, -8.225], [5.828, 3.247, -8.224], [0.059, 0.087, -8.226], [3.855, 4.445, -7.472], [-0.027, 4.541, -7.455], [2.032, 1.097, -7.455], [5.712, 1.033, -7.453], [1.923, 1.11, -5.104], [0.0, 4.442, -5.104], [5.77, 1.11, -5.104], [3.846, 4.442, -5.104], [3.846, 2.221, -4.318], [1.923, 5.552, -4.318], [0.0, 2.221, -4.318], [-1.923, 5.552, -4.318], [3.846, 2.221, -1.963], [1.923, 5.552, -1.963], [0.0, 2.221, -1.963], [-1.923, 5.552, -1.963], [-1.923, 3.331, -1.178], [-3.846, 6.662, -1.178], [1.923, 3.331, -1.178], [0.0, 6.662, -1.178], [-1.923, 3.331, 1.178], [-3.846, 6.662, 1.178], [1.923, 3.331, 1.178], [0.0, 6.662, 1.178], [0.0, 4.442, 1.963], [1.923, 1.11, 1.963], [3.846, 4.442, 1.963], [5.77, 1.11, 1.963], [0.0, 4.442, 4.318], [1.923, 1.11, 4.318], [3.846, 4.442, 4.318], [5.77, 1.11, 4.318], [1.923, 5.552, 5.104], [3.846, 2.221, 5.104], [-1.923, 5.552, 5.104], [0.0, 2.221, 5.104], [1.959, 5.464, 7.454], [0.048, 2.301, 7.455], [3.742, 2.228, 7.455], [-1.931, 5.551, 7.477], [0.095, 6.653, 8.233], [-0.051, 0.092, 8.236], [5.704, 3.244, 8.237], [1.915, 3.332, 8.605], [-1.926, 5.543, 10.012], [-0.108, 0.598, 10.541], [0.566, 6.456, 10.539], [5.293, 2.939, 10.543], [0.19, 3.926, 10.543], [3.297, 4.525, 10.546], [2.266, 1.539, 10.547], [5.765, 1.11, 12.532], [3.551, 2.975, 12.605], [1.408, 4.921, 12.604], [0.796, 2.094, 12.604], [4.135, 5.86, 12.663], [3.002, 0.146, 12.664], [-1.38, 3.983, 12.664], [2.476, 6.19, 13.817], [-0.838, 2.379, 13.818], [4.12, 1.414, 13.819], [1.92, 3.328, 13.823], [4.659, 4.267, 13.852], [1.363, 0.486, 13.852], [-0.263, 5.231, 13.852], [5.215, 2.682, 15.044], [0.831, 6.506, 15.044], [-0.288, 0.798, 15.044], [3.015, 4.595, 15.053], [2.468, 1.747, 15.053], [0.275, 3.645, 15.053], [-1.927, 5.55, 15.071], [3.028, 0.164, 17.136], [5.764, 1.108, 17.136], [3.57, 3.006, 17.134], [1.37, 4.921, 17.134], [0.812, 2.058, 17.134], [-1.378, 3.949, 17.136], [4.103, 5.872, 17.136], [-1.93, 5.547, 19.209], [0.818, 6.499, 19.216], [2.466, 1.74, 19.214], [0.269, 3.644, 19.214], [-0.282, 0.789, 19.216], [5.214, 2.691, 19.216], [3.015, 4.595, 19.214], [1.368, 0.469, 20.379], [4.114, 1.422, 20.381], [1.917, 3.325, 20.38], [-0.282, 5.228, 20.379], [-0.83, 2.374, 20.381], [4.664, 4.278, 20.379], [2.466, 6.18, 20.381], [3.016, 0.154, 21.698], [5.764, 1.106, 21.699], [3.566, 3.01, 21.698], [1.368, 4.913, 21.698], [0.819, 2.058, 21.698], [-1.38, 3.962, 21.698], [4.116, 5.865, 21.698], [-1.928, 5.546, 23.02], [0.819, 6.498, 23.02], [2.468, 1.74, 23.02], [0.269, 3.643, 23.02], [-0.28, 0.788, 23.02], [5.215, 2.691, 23.02], [3.017, 4.595, 23.02], [1.369, 0.472, 24.182], [4.117, 1.424, 24.182], [1.919, 3.327, 24.182], [-0.279, 5.231, 24.182], [-0.829, 2.376, 24.182], [4.666, 4.279, 24.182], [2.468, 6.182, 24.182], [3.017, 0.154, 26.267], [5.765, 1.106, 26.267], [3.566, 3.009, 26.267], [1.369, 4.913, 26.267], [0.819, 2.058, 26.267], [-1.379, 3.961, 26.267], [4.116, 5.864, 26.267], [1.37, 0.474, 28.35], [4.117, 1.426, 28.35], [1.919, 3.33, 28.35], [-0.279, 5.233, 28.35], [-0.828, 2.378, 28.35], [4.666, 4.281, 28.35], [2.469, 6.185, 28.35], [-1.927, 5.548, 29.512], [0.821, 6.5, 29.512], [2.469, 1.741, 29.512], [0.271, 3.645, 29.512], [-0.278, 0.789, 29.512], [5.217, 2.693, 29.512], [3.019, 4.596, 29.512], [3.019, 0.157, 30.833], [5.766, 1.108, 30.832], [3.568, 3.012, 30.833], [1.37, 4.916, 30.833], [0.821, 2.06, 30.832], [-1.378, 3.964, 30.832], [4.118, 5.867, 30.833], [1.372, 0.473, 32.151], [4.119, 1.425, 32.151], [1.922, 3.329, 32.152], [-0.277, 5.232, 32.151], [-0.826, 2.377, 32.149], [4.668, 4.281, 32.152], [2.47, 6.183, 32.152], [-1.925, 5.551, 33.317], [0.823, 6.503, 33.317], [2.471, 1.744, 33.317], [0.273, 3.646, 33.314], [-0.277, 0.793, 33.314], [5.219, 2.696, 33.314], [3.021, 4.599, 33.32], [3.02, 0.156, 35.397], [5.768, 1.116, 35.4], [3.579, 3.004, 35.399], [1.36, 4.911, 35.399], [0.814, 2.057, 35.4], [-1.37, 3.959, 35.4], [4.121, 5.879, 35.399]]}, "structure_relaxed_in_r2scan": {"lattice_angstrom": [[7.693, 0.0, 0.0], [-3.846, 6.662, 0.0], [-0.835, 0.151, 52.491]], "species": ["Ti", "Ti", "Ti", "Ti", "Ti", "Ti", "Ti", "C", "C", "C", "C", "C", "C", "C", "Ti", "Ti", "Ti", "Ti", "Ti", "Ti", "Ti", "Si", "Si", "Si", "Si", "Si", "Si", "Ti", "Si", "Si", "Si", "Si", "Si", "Si", "Si", "Si", "Si", "Si", "Si", "Si", "Si", "Si", "Si", "Si", "Si", "Si", "Si", "Si", "Si", "Si", "Si", "Si", "Si", "Si", "Si", "Si", "Si", "Si", "Si", "Si", "Si", "Si", "Si", "Si", "Si", "Si", "Si", "Si", "Si", "Si", "Si", "Si", "Si", "Si", "Si", "Si", "Ti", "Si", "Si", "Si", "Si", "Si", "Si", "Ti", "Ti", "Ti", "Ti", "Ti", "Ti", "Ti", "C", "C", "C", "C", "C", "C", "C", "Ti", "Ti", "Ti", "Ti", "Ti", "Ti", "Ti", "Si", "Si", "Si", "Si", "Si", "Si", "Si", "Ti", "Ti", "Ti", "Ti", "Ti", "Ti", "Ti", "C", "C", "C", "C", "C", "C", "C", "Ti", "Ti", "Ti", "Ti", "Ti", "Ti", "Ti", "C", "C", "C", "C", "C", "C", "C", "Ti", "Ti", "Ti", "Ti", "Ti", "Ti", "Ti", "Si", "Si", "Si", "Si", "Si", "Si", "Si", "Ti", "Ti", "Ti", "Ti", "Ti", "Ti", "Ti", "C", "C", "C", "C", "C", "C", "C", "Ti", "Ti", "Ti", "Ti", "Ti", "Ti", "Ti", "C", "C", "C", "C", "C", "C", "C", "Ti", "Ti", "Ti", "Ti", "Ti", "Ti", "Ti", "Si", "Si", "Si", "Si", "Si", "Si", "Si"], "cartesian_positions_angstrom": [[3.852, 4.45, -15.068], [3.295, 1.586, -15.038], [1.651, 6.356, -15.051], [-1.087, 5.4, -15.049], [6.06, 2.543, -15.033], [0.549, 0.652, -15.035], [1.098, 3.486, -15.036], [3.292, 6.046, -13.842], [-2.176, 4.132, -13.839], [2.749, 3.165, -13.833], [4.943, 1.279, -13.82], [2.203, 0.314, -13.82], [0.566, 5.082, -13.826], [0.009, 2.225, -13.776], [2.226, 4.766, -12.662], [4.403, 2.882, -12.665], [-2.754, 5.7, -12.667], [0.003, 6.66, -12.612], [6.559, 0.967, -12.585], [-0.51, 3.836, -12.58], [1.667, 1.873, -12.571], [1.754, 6.144, -10.529], [-1.356, 5.331, -10.524], [3.424, 1.819, -10.528], [1.414, 3.501, -10.558], [0.319, 0.349, -10.559], [5.944, 2.79, -10.552], [3.864, 4.436, -10.002], [0.017, 6.66, -8.633], [1.847, 3.316, -8.233], [5.846, 3.256, -8.243], [0.036, 0.076, -8.231], [3.864, 4.434, -7.46], [-0.008, 4.522, -7.458], [2.016, 1.074, -7.461], [5.709, 1.055, -7.452], [1.923, 1.11, -5.104], [0.0, 4.442, -5.104], [5.77, 1.11, -5.104], [3.846, 4.442, -5.104], [3.846, 2.221, -4.318], [1.923, 5.552, -4.318], [0.0, 2.221, -4.318], [-1.923, 5.552, -4.318], [3.846, 2.221, -1.963], [1.923, 5.552, -1.963], [0.0, 2.221, -1.963], [-1.923, 5.552, -1.963], [-1.923, 3.331, -1.178], [-3.846, 6.662, -1.178], [1.923, 3.331, -1.178], [0.0, 6.662, -1.178], [-1.923, 3.331, 1.178], [-3.846, 6.662, 1.178], [1.923, 3.331, 1.178], [0.0, 6.662, 1.178], [0.0, 4.442, 1.963], [1.923, 1.11, 1.963], [3.846, 4.442, 1.963], [5.77, 1.11, 1.963], [0.0, 4.442, 4.318], [1.923, 1.11, 4.318], [3.846, 4.442, 4.318], [5.77, 1.11, 4.318], [1.923, 5.552, 5.104], [3.846, 2.221, 5.104], [-1.923, 5.552, 5.104], [0.0, 2.221, 5.104], [1.928, 5.478, 7.449], [0.044, 2.275, 7.439], [3.75, 2.236, 7.458], [-1.947, 5.553, 7.474], [0.071, 6.665, 8.253], [-0.076, 0.076, 8.25], [5.722, 3.248, 8.23], [1.89, 3.34, 8.511], [-1.958, 5.556, 10.04], [-0.155, 0.549, 10.572], [0.501, 6.4, 10.586], [5.414, 2.966, 10.568], [0.271, 3.854, 10.559], [3.263, 4.555, 10.564], [2.23, 1.524, 10.568], [5.766, 1.104, 12.551], [3.582, 2.988, 12.624], [1.408, 4.93, 12.634], [0.801, 2.078, 12.646], [4.146, 5.865, 12.7], [3.006, 0.148, 12.714], [-1.364, 3.989, 12.706], [2.483, 6.198, 13.845], [-0.838, 2.379, 13.841], [4.129, 1.416, 13.842], [1.931, 3.329, 13.832], [4.667, 4.273, 13.872], [1.366, 0.49, 13.884], [-0.258, 5.233, 13.875], [5.215, 2.687, 15.065], [0.836, 6.508, 15.073], [-0.289, 0.8, 15.075], [3.016, 4.6, 15.075], [2.476, 1.752, 15.078], [0.283, 3.649, 15.075], [-1.923, 5.552, 15.112], [3.047, 0.174, 17.158], [5.769, 1.108, 17.161], [3.574, 3.008, 17.16], [1.38, 4.906, 17.157], [0.838, 2.071, 17.158], [-1.36, 3.943, 17.163], [4.101, 5.873, 17.16], [-1.926, 5.553, 19.226], [0.82, 6.502, 19.238], [2.466, 1.747, 19.24], [0.271, 3.65, 19.239], [-0.279, 0.793, 19.237], [5.218, 2.696, 19.241], [3.017, 4.6, 19.24], [1.372, 0.473, 20.398], [4.12, 1.426, 20.4], [1.922, 3.329, 20.403], [-0.278, 5.233, 20.399], [-0.825, 2.377, 20.401], [4.67, 4.281, 20.397], [2.471, 6.185, 20.4], [3.019, 0.156, 21.706], [5.768, 1.108, 21.708], [3.57, 3.012, 21.708], [1.371, 4.915, 21.708], [0.822, 2.059, 21.707], [-1.376, 3.964, 21.706], [4.12, 5.867, 21.705], [-1.926, 5.549, 23.016], [0.821, 6.501, 23.017], [2.47, 1.742, 23.017], [0.272, 3.646, 23.019], [-0.277, 0.79, 23.018], [5.218, 2.694, 23.018], [3.019, 4.598, 23.018], [1.374, 0.471, 24.177], [4.121, 1.423, 24.178], [1.923, 3.326, 24.179], [-0.275, 5.229, 24.178], [-0.824, 2.375, 24.179], [4.671, 4.278, 24.178], [2.473, 6.181, 24.177], [3.014, 0.156, 26.264], [5.759, 1.104, 26.264], [3.564, 3.011, 26.264], [1.364, 4.917, 26.264], [0.816, 2.056, 26.264], [-1.382, 3.965, 26.264], [4.113, 5.868, 26.264], [1.374, 0.471, 28.352], [4.121, 1.423, 28.352], [1.923, 3.326, 28.351], [-0.276, 5.23, 28.352], [-0.825, 2.374, 28.351], [4.67, 4.278, 28.351], [2.472, 6.181, 28.351], [-1.927, 5.55, 29.512], [0.821, 6.501, 29.511], [2.47, 1.742, 29.511], [0.272, 3.646, 29.51], [-0.278, 0.791, 29.511], [5.217, 2.694, 29.51], [3.019, 4.598, 29.512], [3.02, 0.156, 30.821], [5.766, 1.108, 30.821], [3.568, 3.013, 30.821], [1.371, 4.916, 30.823], [0.821, 2.06, 30.82], [-1.377, 3.963, 30.821], [4.118, 5.866, 30.822], [1.371, 0.473, 32.128], [4.119, 1.425, 32.128], [1.921, 3.329, 32.13], [-0.278, 5.233, 32.13], [-0.826, 2.378, 32.126], [4.667, 4.28, 32.13], [2.47, 6.184, 32.129], [-1.929, 5.55, 33.292], [0.818, 6.504, 33.294], [2.468, 1.745, 33.287], [0.269, 3.648, 33.289], [-0.282, 0.794, 33.285], [5.214, 2.697, 33.288], [3.019, 4.601, 33.296], [3.015, 0.162, 35.367], [5.783, 1.114, 35.371], [3.577, 2.995, 35.369], [1.372, 4.917, 35.368], [0.823, 2.055, 35.369], [-1.37, 3.949, 35.372], [4.126, 5.885, 35.368]]}}], "notes_on_the_results": {"notes": ["the search could add or remove atoms at the chemical potentials given, as if from a reservoir, and the interface energy includes what that gained; had the two crystals been their only source, with pure elements left over, the same cells would give 2.20 J/m², or less if those elements reacted in turn"]}, "run_times": ["structure search with the learned potential PET-MAD, 2 runs (195 to 336 atoms): 879 to 1,412 s each on 16 vCPUs (AMD EPYC).", "r²SCAN relaxation in our DFT code (336 atoms): 888 s on 60 vCPUs (AMD EPYC).", "r²SCAN single point in our DFT code (336 atoms): 2,538 s on 60 vCPUs (AMD EPYC).", "r²SCAN relaxation in our DFT code (195 atoms): 119 s on 16 vCPUs (AMD EPYC).", "r²SCAN single point in our DFT code (195 atoms): 262 s on 16 vCPUs (Intel Xeon)."]}